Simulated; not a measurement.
{"formula": "BeS", "space_group": "F-43m", "property": "point defect", "of": {"defect": "S vacancy"}, "method": {"name": "DD-RSH-CAM supercell at one k-point, with the atoms held where r²SCAN left them after a search in PBEsol, and corrected for its size", "program": "VASP 6.6.1, with our DFT code for the band gap and the permittivities, and pydefect 0.10.1 for the correction", "known_error": "Seven anion vacancies' levels were 0.2 eV from measured ones on average."}, "notes": ["The remaining notes are on the crystal's structure and ground state.", "The gap in r²SCAN is typically 20 to 30% too narrow, by our tests."], "caution": "Some of these results are doubtful; see the notes after them.", "structure": {"cell": {"a": 4.869}, "sites": [["Be", "4a", 0, 0, 0], ["S", "4c", 0.25, 0.25, 0.25]], "relaxed_in": "r²SCAN", "starting_structure": "a measured one from the Crystallography Open Database"}, "values": {"host_band_gap_eV": 4.7, "stable_charges": [2, 1, 0], "transition_levels": [{"charges": "+2/+1", "above_valence_band_eV": 2.58, "below_conduction_band_eV": 2.12}, {"charges": "+1/0", "above_valence_band_eV": 2.77, "below_conduction_band_eV": 1.93}]}, "ground_state": {"method": "r²SCAN", "program": "our DFT code", "energy_above_hull_meV_per_atom": 0, "magnetic_order": "none"}, "notes_on_the_results": {"notes": ["Charges from +2 to −4 were calculated, in a supercell of 54 atoms whose images lie 10.3 Å apart. There, at one mean-value k-point, away from Γ, VASP relaxed 20 defect structures with PBEsol, and then, with r²SCAN, the best at each charge that the defect held. A relaxation stops, often at its first step in the second functional, once it is predicted to gain under 4 meV more in the first or 8 meV in the second, and that gain is counted. One that runs out of steps may have up to 50 meV left. The size correction (after Kumagai and Oba) uses a static permittivity of 7.1.", "VASP then ran DD-RSH-CAM on five of the defect's structures and on the perfect cell, with the atoms held. Those are the states that were stable in r²SCAN or might become so, and the hybrid hasn't tested any other charge. The valence-band top is the perfect cell's highest level, moved by r²SCAN's step from its k-point to the true top, and the gap of 4.7 eV is DD-RSH-CAM's by our DFT code. DD-RSH-CAM's share of exact exchange falls from 100% at short range to 20% at long range, which is the inverse of the crystal's electronic permittivity, and is half way between at 0.4 Å.", "As the Fermi level rises through the gap, the defect's charge goes from +2 to +1, then 0. (+2/+1) lies 2.58 eV above the valence-band top and 2.12 eV below the conduction-band bottom. (+1/0) lies 2.77 eV above the valence-band top and 1.93 eV below the conduction-band bottom. No negative state was found to be stable in the gap (though the crossing (0/−1) lies only 0.28 eV inside the conduction band).", "Counting from the valence-band top, the study from r²SCAN's energies, in HSE06's gap of 4.1 eV, has (+2/+1) at 2.11 eV; (+1/0) at 2.32 eV. That puts (+2/+1) 1.98 eV and (+1/0) 1.77 eV below HSE06's conduction-band bottom.", "At a charge of +2, its 4 nearest Be (at first 2.11 Å away) move about 0.5 Å outwards. At a charge of +1, with one unpaired electron and 71% of the atoms' spin on four Be, its 4 nearest Be (at first 2.11 Å away) move about 0.25 Å outwards. At a charge of 0, its 4 nearest Be (at first 2.11 Å away) move about 0.1 Å inwards.", "The charge +1 is stable by only 0.09 eV, which is within this method's error, so it may not be stable at all."]}, "run_times": {"this_property": ["Our DFT code, r²SCAN DFPT permittivity and Born charges with their ground state (2 atoms, 7×7×7 k-mesh, 8×8×8 k-mesh for the field's response in a reduced basis): 6 s on 4 vCPUs (AMD EPYC).", "Our DFT code, RPA@r²SCAN dielectric matrix at one q-point with its ground state (2 atoms, 16 k-points, 259 empty bands, 150 eV screening cutoff): 2 s on 4 vCPUs (Intel Xeon).", "Our DFT code, DD-RSH-CAM single point (2 atoms, 6×6×6 k-mesh): 4 s on 16 vCPUs (Intel Xeon).", "Our DFT code, DD-RSH-CAM's screened stand-in single point with band energies (2 atoms, 6×6×6 k-mesh, bands at 2 k-points): 8 s on 16 vCPUs (AMD EPYC).", "Our DFT code, r²SCAN single point (2 atoms, 7×7×7 k-mesh): 1 s on 4 vCPUs (Intel Xeon).", "Our DFT code, HSE06 single point with band energies (2 atoms, 6×6×6 k-mesh, bands at 2 k-points): 3 s on 16 vCPUs (AMD EPYC).", "Our DFT code, r²SCAN single point with band energies (2 atoms, 9×9×9 k-mesh, bands at 4 k-points): 2 s on 4 vCPUs (AMD EPYC).", "Our DFT code, r²SCAN DFPT Γ-point phonons, permittivity and Born charges with their ground state (2 atoms, 7×7×7 k-mesh, 8×8×8 k-mesh for the field's response in a reduced basis): 19 s on 4 vCPUs (AMD EPYC).", "pydefect, finite-size charge corrections, 26 runs: 2 to 4 s each on 4 vCPUs, summing to 81 s.", "Its runs, timed or not, include those on the perfect crystal, and the semilocal search for the defect's structures."]}}